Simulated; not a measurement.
{"fragment": "Pt(CH3)(CO)", "formula": "PtC2H3O", "face": "PtSi(011)", "about": "Part of a network of reactions for the thermal atomic layer deposition of PtSi on itself. The slab was cut from the crystal at rev-vdW-DF2's lattice (a = 5.657, b = 3.626, c = 5.967 Å), and is 8.2 Å thick, with its lowest 50% of atoms held and Si outermost. In rev-vdW-DF2 it had the lowest surface energy of 37 endings of 9 low-index faces that aren't polar, each in its smallest cell, at chemical potentials midway between those of the film's equilibria with its two neighbouring solids. In rev-vdW-DF2's tests of this slab with Cl, CO and an adatom, a finer k-mesh than the energies' moved an energy of adsorption by up to 0.02 eV (1.4%), and more held layers by 0.11 eV (9.7%), where the percentages are of those energies' mean size.", "method": "Plane-wave PAW DFT. rev-vdW-DF2 made the structures and vibrations, from starts that learned potentials proposed, and r²SCAN+rVV10, optB88-vdW and RPBE are single points on those structures. optB88-vdW is close kin to rev-vdW-DF2, so their agreement shows little, and RPBE has no dispersion, so it binds large fragments too weakly. A star marks what is adsorbed. Each fragment is alone in its cell on a clean face, where a film that grows is crowded and rough. Energies are electronic, with no zero-point energy unless they say so. The slab is Pt48Si48, with its lowest 48 atoms held, in a cell of 1.58 nm² by 25 Å, with a dipole correction. Its k-mesh is 2×2 shifted for structures and 2×2 shifted for energies, which are extrapolated from a Gaussian smearing of 0.2 eV. Each energy had a search for lower electronic states. rev-vdW-DF2's also tested for a magnet, and the other methods have spin only where it found one. Free molecules and solids were relaxed in rev-vdW-DF2 too, in cells and meshes of their own, and each method has one cutoff for them and the slab. Atoms count as bonded within 1.22 times the sum of their covalent radii plus 0.1 Å, and hollows of different stacking aren't told apart. Wavenumbers are with the slab held still, so by the reduced mass the stretch of a bond to one of its atoms is too low, by up to about half where that atom is much the lighter.", "search": "The learned potential PET-MAD relaxed 56 starts, which were made by docking it at random sites. It then tried 32 changes to the lowest. Another learned potential relaxed 96 more starts. DFT relaxed 7 of the proposed structures.", "known_errors": ["Against 9 binding energies of H, O and small molecules on Ru, Rh and Ir, derived from measurements, the mean absolute error was 0.33 eV (29% of the mean size) in rev-vdW-DF2, 0.49 (43%) in r²SCAN+rVV10, 0.33 (29%) in optB88-vdW and 0.29 (25%) in RPBE. In rev-vdW-DF2, all of them were too strong. RPBE's error is mostly that of NH₃ and two alkanes, which it binds too weakly or not at all. In rev-vdW-DF2, 7 differences between them of over 0.2 eV (0.61 on average) were 25% off, and 100% had the right sign. So rev-vdW-DF2 missed our pass mark (0.2 eV and 25%, with differences under 50% off and 85% right in sign). Trends between faces are barely tested. No measured case had a halogen, a precursor or a large ligand, or was on Mo or a compound.", "In all 26 whole reactions that were checked against tabulated enthalpies (of metal halides, carbonyls and RuO₄), all four methods put the way from the gaseous precursor to the film too far uphill, by a mean 1.6 to 1.9 eV a molecule (47% to 57% of the mean size). Their spread doesn't show this error, and how it's shared among the steps is unknown.", "A random 75 early fragments were searched again, about three times as hard and from another seed. In rev-vdW-DF2 that found a state over 0.1 eV lower (3% of a mean formation energy) in 6 of them, by at most 0.8 eV. The larger ones among them had had about 50 to 65 starts on PET-MAD, where later ones have 112."], "first_starts_that_became_something_else_on_PET-MAD": {"Pt(CO)* + CH3*": 4}, "formation_energy_eV": {"reaction": "Pt(solid) + 2 CH4(g) + H2O(g) → Pt(CH3)(CO)* + 3.5 H2(g)", "rev-vdW-DF2": 1.84, "r²SCAN+rVV10": 1.92, "optB88-vdW": 1.76, "RPBE": 2.11, "range": "0.35 eV, 18% of their mean size (0.16 eV without RPBE)", "signs": "agree"}, "in_rev-vdW-DF2": {"bonded": "Pt to 2 Pt and 2 Si", "bonds_to_the_slab_Å": {"Pt1–Si(s)": [2.36, 2.37], "Pt1–Pt(s)": [2.79, 3.0]}, "own_bonds_Å": {"Pt1–C2": 2.14, "C2–H3": 1.1, "C2–H4": 1.1, "C2–H5": 1.09, "Pt1–C6": 1.89, "C6–O7": 1.15}, "bader_charge_e": -0.45, "bader_charges_e": {"Pt1": -0.3, "C2": -0.13, "H3": 0.02, "H4": 0.01, "H5": 0.02, "C6": 1.02, "O7": -1.08}, "work_function_eV": {"clean": 5.07, "with_it": 4.97}, "d_band_centre_of_the_bonded_atoms_when_clean_eV": -3.4, "largest_move_of_a_slab_atom_Å": 0.1, "wavenumbers_cm-1": "34 37 60 65 104 118 123 152 357 434 459 476 751 790 1162 1395 1405 2024 2956 3053 3063", "structure_Å": "Pt1 0.00 0.00 1.39; C2 -1.79 0.60 2.41; H3 -1.58 1.61 2.78; H4 -2.63 0.62 1.70; H5 -2.00 -0.09 3.24; C6 0.95 -0.40 2.98; O7 1.49 -0.71 3.94; Pt(s) -0.78 0.81 -1.16; Pt(s) 1.26 -1.27 -1.01; Si(s) -1.02 -1.57 -0.04; Si(s) 1.50 1.09 -0.08"}, "doubts": ["Some of these results are doubtful; see the notes after them."], "notes_on_the_results": {"doubts": ["It has a pose 0.21 eV lower in rev-vdW-DF2 that counts as broken, though its Pt–C distance is only 2.67 Å, so its energy depends on where a bond is taken to end.", "In DFT 2 of its 7 starts didn't stay whole, and the lowest of those became Pt(CO)* + CH3*, so this minimum may be a high and short-lived one, whose energy is no guide to how strongly the face binds it."]}, "run_times": ["a search for a fragment's poses with the learned potential PET-MAD (103 atoms): 509 s on 16 vCPUs (AMD EPYC).", "relaxations with a learned potential, and not DFT (103 atoms): 21 s on one shared H100.", "rev-vdW-DF2 relaxation of a slab, 8 runs (96 to 103 atoms): 43 to 876 s each on 16 vCPUs (AMD EPYC, Intel Xeon).", "rev-vdW-DF2 single point on a slab, with a search for lower electronic states, 3 runs (96 to 103 atoms): 25 to 602 s each on 16 vCPUs (AMD EPYC, Intel Xeon).", "r²SCAN+rVV10 single point on a slab, with a search for lower electronic states, 2 runs (96 to 103 atoms): 137 to 531 s each on 16 vCPUs (AMD EPYC, Intel Xeon).", "optB88-vdW single point on a slab, with a search for lower electronic states, 2 runs (96 to 103 atoms): 42 to 159 s each on 16 vCPUs (AMD EPYC, Intel Xeon).", "RPBE single point on a slab, with a search for lower electronic states, 2 runs (96 to 103 atoms): 25 to 51 s each on 16 vCPUs (AMD EPYC, Intel Xeon).", "rev-vdW-DF2 force constants of an adsorbate by finite differences in the DFT code, 2 runs (103 atoms): 354 to 468 s each on 16 vCPUs (AMD EPYC)."]}